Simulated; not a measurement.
{"formula": "CaAl4S7", "space_group": "Pmn2_1", "property": "point defect", "of": {"defect": "Li on Ca's site"}, "method": {"name": "DD-RSH-CAM supercell at one k-point, with the atoms held where r²SCAN left them after a search in PBEsol, and corrected for its size", "program": "VASP 6.6.1, with our DFT code for the band gap and the permittivities, and pydefect 0.10.1 for the correction", "known_error": "Four deep acceptors' levels were 0.4 to 1.2 eV deeper than measured."}, "notes": ["Charges from +3 to −1 were calculated, in a supercell of 96 atoms whose images lie 12.5 Å apart. There, at one mean-value k-point, away from Γ, VASP relaxed 14 defect structures with PBEsol, and then, with r²SCAN, the best at each charge that the defect held. A relaxation stops, often at its first step in the second functional, once it is predicted to gain under 4 meV more in the first or 8 meV in the second, and that gain is counted. One that runs out of steps may have up to 50 meV left. The size correction (after Kumagai and Oba) uses a static permittivity of 6.9 to 8.2 by axis.", "VASP then ran DD-RSH-CAM on four of the defect's structures and on the perfect cell, with the atoms held. Those are the states that were stable in r²SCAN or might become so, and the hybrid hasn't tested any other charge. The valence-band top is the perfect cell's highest level, moved by r²SCAN's step from its k-point to the true top, and the gap of 5.5 eV is DD-RSH-CAM's by our DFT code. DD-RSH-CAM's share of exact exchange falls from 100% at short range to 24% at long range, which is the inverse of the crystal's electronic permittivity, and is half way between at 0.4 Å.", "The remaining notes are on the crystal's structure and ground state.", "The gap in r²SCAN is typically 20 to 30% too narrow, by our tests."], "caution": "Some of these results are doubtful; see the notes after them.", "values": {"stable_charges": null, "transition_levels": null}, "structure": {"cell": {"a": 15.119, "b": 6.263, "c": 6.065}, "sites": [["Ca", "2a", 0, 0.0793, 0], ["Al", "4b", 0.1203, 0.6522, 0.2228], ["Al", "4b", 0.2493, 0.8352, 0.7341], ["S", "2a", 0, 0.812, 0.3603], ["S", "4b", 0.1184, 0.7286, 0.8612], ["S", "4b", 0.1191, 0.3064, 0.3114], ["S", "4b", 0.2448, 0.8176, 0.3543]], "relaxed_in": "r²SCAN", "starting_structure": "a guess, made by putting other elements into another crystal's structure, and relaxing or resizing it with learned potentials"}, "ground_state": {"method": "r²SCAN", "program": "our DFT code", "energy_above_hull_meV_per_atom": 53, "magnetic_order": "none"}, "notes_on_the_results": {"notes": ["Its levels in DD-RSH-CAM aren't settled, since not every run finished soundly.", "Counting from the valence-band top, the study from r²SCAN's energies, in HSE06's gap of 4.5 eV, has (+1/0) unsettled at 0.09 eV; (0/−1) at 1.25 eV. That puts (0/−1) 3.27 eV below HSE06's conduction-band bottom. That study's energy at a charge of 0 isn't plain r²SCAN's, whose self-interaction tends to spread a carrier. The trapped hole's energy is taken from its orbital, as calculated in the same structure without that carrier.", "These further numbers aren't settled. By DD-RSH-CAM's own states, at +1, 0 and −1, (+1/0) lies 1.15 eV above the valence-band top, and (0/−1) lies 1.31 eV above the valence-band top."]}, "run_times": {"this_property": ["Our DFT code, r²SCAN DFPT permittivity and Born charges with their ground state (24 atoms, 18 k-points, further k-points of its own for the field's response): 35 s on 16 vCPUs (Intel Xeon).", "Our DFT code, RPA@r²SCAN dielectric matrix at one q-point with its ground state (24 atoms, 2 k-points, 2,396 empty bands, 100 eV screening cutoff): 3.9 min on 16 vCPUs (Intel Xeon).", "Our DFT code, DD-RSH-CAM single point (24 atoms, 12 k-points): 2.0 min on 16 vCPUs (Intel Xeon).", "Our DFT code, DD-RSH-CAM's screened stand-in single point with band energies (24 atoms, 12 k-points, bands at 5 k-points): 4.5 min on 16 vCPUs (Intel Xeon).", "Our DFT code, r²SCAN single point (24 atoms, 18 k-points): 22 s on 4 vCPUs (AMD EPYC).", "Our DFT code, HSE06 single point with band energies (24 atoms, 12 k-points, bands at 5 k-points): 2.7 min on 16 vCPUs (AMD EPYC).", "Our DFT code, r²SCAN single point with band energies (24 atoms, 36 k-points, bands at 4 k-points): 35 s on 4 vCPUs (AMD EPYC).", "Our DFT code, r²SCAN DFPT Γ-point phonons, permittivity and Born charges with their ground state (24 atoms, 18 k-points, further k-points of its own for the field's response): 76 s on 16 vCPUs (AMD EPYC).", "pydefect, finite-size charge corrections, 25 runs: 2 to 4 s each on 4 vCPUs (AMD EPYC), summing to 65 s.", "Its runs, timed or not, include those on the perfect crystal, and the semilocal search for the defect's structures."]}}